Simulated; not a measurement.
{"what": "The passage of one Cl atom through graphene with a Stone–Wales defect.", "series": ["Non-metal atoms through graphene with a Stone–Wales defect (the atom changes)", "Cl atoms through openings in graphene (the opening changes)", "Cl atoms through sheets with a Stone–Wales defect (the sheet changes)"], "method": "Plane-wave PAW DFT in VASP 6.6.1, with Gaussian smearing of 0.05 eV, and a correction of the energy for the cell's dipole. Structures, and every value that names no other method, are from r²SCAN+rVV10 on a shifted 2×2 k-mesh, at its own lattice constant. Structures, paths and vibrations are on quicker settings (450 eV, coarser grids and softer datasets), and the values under energies are single points at 500 eV. At each minimum and top the next lower total moment was tried too. So was the next higher, if the free guest and the empty sheet have that much, if moments were opposed, or if the gap for turning a spin was under 1.2 eV. Where a low-lying state had two or more unpaired electrons on separate atoms, one start with those opposed was tried as well. Each value under energies includes the change that r²SCAN+rVV10 gave on a shifted 4×4 k-mesh. The periodic cell is neutral, with one guest, and the sheet free-standing, with no substrate or field. Spin is collinear, with no spin–orbit coupling. Energies are static, with no zero-point or thermal terms, except where they say so.", "search": "The learned potential PET-MAD-S 1.6 proposed the structures: it dropped the atom on up to ten spots of each face (or of one, where they're alike) and put it at 16 random places in the sheet, all within 2.5 Å of the defect's middle, and relaxed 14 ways through, of which 1 had its minima relaxed in DFT. The minima and tops given here were then relaxed in r²SCAN+rVV10, with every atom free and the cell fixed, by our own optimiser. A hop's images were roughly relaxed across it, each with a spring to its proposed place, and its saddle was then converged with no spring. A saddle's order was tested only in the guest's own vibrations. The atom was also dropped into the widest channel in r²SCAN+rVV10 itself, and straight over the potential's best landing if that lay within the sheet and no other drop had reached it. The path is the lowest over all those hops, which may be joined through copies by symmetry. Hops that looked far lower than the highest weren't climbed. No path was tried on which the atom stays behind in place of one of the sheet's, or carries one away, so a lower route may exist.", "lab_check": "This kind missed its only measured barrier: r²SCAN+rVV10 gives 4.2 eV for H through flat graphene, four times the 1.0 eV that one lab infers for it (Sun et al., arXiv:1912.09220), perhaps of another process. H's binding to graphene is within 3% of a value inferred from its lifetime on graphite, and Si's bond in graphene's vacancy within 4% of its imaged length. Six of seven observed sites or moments are right. The exception is H on h-BN, which is seen on B in a thin film, and here rests unbonded. Nothing is checked for the chalcogenides, or for a barrier at a defect.", "known_errors": "The search can miss a lower path or minimum. Two random cases that were searched again, harder and from another seed, gave the same within 1 meV, which is too few to say how often. The cell's size is still untested for atoms. The other functionals are at the main one's lattice constant, so part of their spread is strain. In graphene and h-BN, RPBE gains about 0.8 eV for each Å by which the sheet's bonds lengthen in all, which can be most of a low barrier, and rev-vdW-DF2 a third of that. ", "definitions": "A minimum counts if the guest has pulled none of the sheet's atoms from its place and lies within 3.3 Å of the defect's axis, or else only where no other was found. A landing is the lowest such one that an atom dropped from that side relaxed into, which can lie within the sheet, or any lower one on the paths at over 0.5 Å from the middle on that side, if the way from there has the same top. A barrier is the path's top over that landing, so it leaves out the energy to get away again afterwards. The binding energy is the free atom's and the empty sheet's, less that of the deepest minimum that counts, which needn't lie on the path. A height is over the sheet's middle plane, as that lies about the atom. ", "empty_sheet": {"cell": "C72", "lattice_constant_A": 2.456, "faces_are_alike": true, "widest_straight_channel_radius_to_the_nuclei_A": 1.5, "buckling_A": 1.26, "cell_moment_muB": 0, "about": "It was relaxed from the lowest form that an earlier search, in our DFT code, had found from starts near the plain cut. One whose atoms have hopped to other sites could be lower.", "largest_move_as_the_opening_relaxed_A": 0.67}, "free_atom_moment_muB": {"r²SCAN+rVV10": 1.0, "HSE06+D3(BJ)": 1.0, "rev-vdW-DF2": 1.0, "RPBE+D3(0)": 1.0}, "outcome": "In the atom's deepest minimum the rotated bond has turned back, so the defect is gone, which gains the sheet alone 5.3 eV in r²SCAN+rVV10. The lowest path that was found goes by way of that healed sheet, so its top is no barrier for passing through the defect, and neither that nor a binding energy is given.", "landing_from_above": {"height_A": 2.9, "nearest_neighbours_A": {"C": [2.89]}, "moment_in_the_guest's_paw_sphere_muB": 0.33, "guest_bader_charge_e": -0.5, "largest_move_of_a_sheet_atom_A": 0.97, "sheet_bonds_opened": ["C–C from 1.47 to 2.46 Å", "C–C from 1.47 to 2.45 Å"], "sheet_bonds_made": ["C–C from 2.46 to 1.42 Å", "C–C from 2.46 to 1.42 Å"], "cell_moment_muB": {"r²SCAN+rVV10": 0.76, "HSE06+D3(BJ)": 0.94, "rev-vdW-DF2": 0.66, "RPBE+D3(0)": 0.68}, "about_the_moments": "On the finer k-mesh r²SCAN+rVV10 gives the cell 0.47 μB, so these moments come partly from the coarser one."}, "path": {"about": "From above to below, in r²SCAN+rVV10 on the quicker settings and the coarser mesh. Energies count from the landing from above, and the images' include the smearing's entropy. Images are only roughly relaxed, on springs, and can lie a few per cent over a saddle. Of two humps in a hop that mirror each other only one was climbed.", "steps": [{"minimum_eV": 0.0, "height_A": 2.9, "nearest_neighbours_A": {"C": [2.89]}}, {"hop": "not climbed, as it looked far lower than the highest"}, {"minimum_eV": 7.97, "height_A": 2.72, "nearest_neighbours_A": {"C": [1.65]}}, {"hop": "it gave no reliable top"}, {"minimum_eV": 0.0, "height_A": 2.9, "nearest_neighbours_A": {"C": [2.91, 3.12]}}, {"hop": "a copy of another by symmetry", "top_eV": 11.26, "images_height_A": [2.9, 2.87, 2.86, 2.88, 2.89, 2.74, 2.61, 2.46, 2.11, 2.18, 2.25, 2.38, 2.38, 2.04, 1.92, 2.03, 2.02, 1.86, 1.64, 1.27, 1.13, 0.88, 0.54, 0.14, -0.29, -0.74, -1.07, -1.42, -1.77, -1.87, -1.96, -1.97, -2.24, -2.61, -2.74, -2.58, -2.42], "images_eV": [0.0, 0.0, 0.0, 0.01, 0.01, 0.02, 0.1, 0.29, 1.42, 1.96, 5.05, 8.14, 8.22, 9.26, 9.97, 10.17, 10.47, 10.56, 11.02, 11.24, 11.33, 11.27, 11.26, 11.2, 10.96, 10.48, 10.15, 10.17, 9.81, 8.75, 7.45, 6.15, 5.33, 5.14, 5.1, 4.95, 4.81], "images_cell_moment_muB": [0.8, 0.8, 0.8, 0.8, 0.8, 0.8, 0.9, 1.0, 1.0, 1.0, 1.0, 1.0, 1.0, 1.0, 1.0, 1.0, 1.0, 1.0, 1.0, 1.0, 1.0, 1.0, 1.0, 1.0, 1.0, 1.0, 1.0, 1.0, 1.0, 1.0, 1.0, 1.0, 1.0, 0.0, 0.0, 0.0, 0.0]}, {"minimum_eV": 4.8, "height_A": -2.42, "nearest_neighbours_A": {"C": [1.93]}}, {"hop": "not climbed, as it looked far lower than the highest"}, {"minimum_eV": 0.0, "height_A": -2.9, "nearest_neighbours_A": {"C": [2.89]}}], "crosses_this_far_from_the_axis_A": 0.7}, "structures": {"about": "Cartesian positions in Å, from r²SCAN+rVV10, of the guest and then of 24 of the sheet's atoms about its way.", "cell": [[14.737, 0.0, 0.0], [-7.368, 12.762, 0.0], [0.0, 0.0, 14.0]], "empty": ["C -0.31 -0.54 -0.23", "C 0.31 0.54 0.23", "C -1.69 2.41 0.22", "C -0.36 1.84 0.39", "C 1.77 -3.87 -0.26", "C 0.36 -1.84 -0.39", "C 1.69 -2.41 -0.22", "C 1.77 0.61 0.39", "C 2.93 -0.25 0.22", "C 0.72 2.67 0.63", "C 1.95 1.96 0.63", "C 0.66 4.05 0.57", "C 2.92 -1.69 0.00", "C 4.18 -2.41 0.00", "C 4.24 0.40 0.26", "C 3.17 2.60 0.57", "C -3.17 -2.60 -0.57", "C -2.93 0.25 -0.22", "C -1.77 -0.61 -0.39", "C -2.92 1.69 0.00", "C -0.66 -4.05 -0.57", "C 0.60 -4.67 -0.39", "C -1.95 -1.96 -0.63", "C -0.72 -2.67 -0.63"], "landing_from_above": ["Cl 0.61 -0.36 2.89", "C -0.62 0.36 -0.01", "C 0.61 -0.35 0.00", "C -1.84 2.48 -0.01", "C -0.61 1.77 -0.01", "C 1.84 -3.90 0.00", "C 0.61 -1.77 -0.01", "C 1.84 -2.48 -0.01", "C 1.84 0.36 -0.01", "C 3.07 -0.35 -0.01", "C 0.61 2.48 -0.01", "C 1.84 1.77 -0.01", "C 0.61 3.90 0.00", "C 3.07 -1.77 -0.01", "C 4.30 -2.48 0.00", "C 4.30 0.35 -0.01", "C 3.07 2.48 -0.01", "C -3.07 -2.48 0.00", "C -3.07 0.35 -0.01", "C -1.84 -0.35 -0.01", "C -3.07 1.77 0.00", "C -0.61 -3.90 0.00", "C 0.61 -4.61 0.00", "C -1.84 -1.77 -0.01", "C -0.61 -2.48 -0.01"]}, "run_times": ["r²SCAN+rVV10 relaxations of the perfect sheet's unit in VASP, at eight lattice constants (2 atoms): 292 s on 8 vCPUs (AMD EPYC).", "r²SCAN+rVV10 relaxation in VASP, with any trials of other spin states, 13 runs (72 to 73 atoms): 518 to 8,557 s each on 16 vCPUs (AMD EPYC, Intel Xeon).", "a search for resting places and paths, by the learned potential PET-MAD-S 1.6 (73 atoms): 2,605 s on 8 vCPUs (AMD EPYC).", "r²SCAN+rVV10 relaxation of one image across its path, in VASP, 185 runs (73 atoms): 608 to 13,150 s each on 16 vCPUs (AMD EPYC, Intel Xeon).", "r²SCAN+rVV10 search for a saddle in VASP, which didn't settle, 9 runs (73 atoms): 4,407 to 25,356 s each on 16 vCPUs (AMD EPYC, Intel Xeon).", "r²SCAN+rVV10 search for a saddle in VASP, with the guest's vibrations and any trials of other spin states there (73 atoms): 4,435 s on 16 vCPUs (Intel Xeon).", "single points in VASP, with any trials of other spin states, by r²SCAN+rVV10, rev-vdW-DF2, RPBE+D3(0), 2 runs (72 to 73 atoms): 1,383 to 21,255 s each on 16 vCPUs (AMD EPYC).", "single points in VASP, with any trials of other spin states, by r²SCAN+rVV10, HSE06+D3(BJ), 2 runs (72 to 73 atoms): 1,512 to 5,063 s each on 32 vCPUs (AMD EPYC).", "single points in VASP, with any trials of other spin states, by r²SCAN+rVV10, rev-vdW-DF2, RPBE+D3(0), 2 runs (1 to 2 atoms): 192 to 544 s each on 8 vCPUs (AMD EPYC).", "single points in VASP, with any trials of other spin states, by r²SCAN+rVV10, HSE06+D3(BJ), 2 runs (1 to 2 atoms): 138 to 360 s each on 8 vCPUs (AMD EPYC, Intel Xeon).", "single points in VASP, with any trials of other spin states, by r²SCAN+rVV10 (1 atoms): 139 s on 8 vCPUs (AMD EPYC).", "r²SCAN+rVV10 relaxation in VASP, with any trials of other spin states (2 atoms): 203 s on 8 vCPUs (Intel Xeon)."]}